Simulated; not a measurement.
{"formula": "BiCuSnS4", "space_group": "Imma", "property": "band gap", "method": {"name": "HSE06, without phonons or spin–orbit coupling, but for the values that name the coupling", "program": "dft", "known_error": "In our tests on 80 compounds of Cu or Ag, HSE06 missed the measured gap by 0.35 eV on average, and was usually too narrow."}, "notes": ["HSE06's band edges were sought on its k-mesh, at points where the ground state's bands lie at or near their edges, and where its own levels pointed to a narrower gap. So a place that symmetry doesn't fix is usually taken from those bands, and is only rough.", "The change that spin–orbit coupling makes to the gap is from HSE06 made self-consistent with it.", "Coordinates of k are in the reciprocal axes of the conventional cell.", "The remaining notes are on the crystal's structure and ground state.", "r²SCAN puts Cu's and Ag's filled d levels too high, so such a compound's gap is typically 0.6 to 1.1 eV too narrow, and can close."], "values": {"band_gap_eV": 0.33, "gap_type": "indirect", "valence_top_at": "near k = (0.21, 0.64, 0)", "conduction_bottom_at": "Γ", "least_direct_gap_eV": 0.98, "least_direct_gap_at": "Γ", "band_gap_with_spin_orbit_eV": 0.29, "least_direct_gap_with_spin_orbit_eV": 0.98}, "structure": {"cell": {"a": 7.62, "b": 7.738, "c": 10.723}, "sites": [["Bi", "4c", 0.25, 0.25, 0.25], ["Cu", "4e", 0, 0.25, 0.6331], ["Sn", "4a", 0, 0, 0], ["S", "8h", 0, 0.0107, 0.7598], ["S", "8i", 0.239, 0.25, 0.9893]], "relaxed_in": "r²SCAN", "starting_structure": "a calculated one from the Alexandria database"}, "ground_state": {"method": "r²SCAN", "program": "dft", "energy_above_hull_meV_per_atom": 57, "band_gap_eV": 0.0, "band_gap_with_spin_orbit_eV": 0.0, "magnetic_order": "none"}, "notes_on_the_results": {"notes": ["The remaining notes are on the crystal's structure and ground state.", "Spin–orbit coupling takes the ground state's density of states at the Fermi level from 0.03 to 0.09 per eV per atom."]}, "run_times": {"this_property": ["HSE06 single point with band energies, 6 runs (14 atoms): from 19 s (16 k-points, bands at 3 k-points) to 51 s (45 k-points, bands at 4 k-points) on 16 vCPUs (AMD EPYC), summing to 3.4 min.", "HSE06 single point, 3 runs (14 atoms): from 31 s (16 k-points) to 88 s (45 k-points) on 16 vCPUs (AMD EPYC), summing to 3.1 min.", "HSE06+SOC single point with band energies, 2 runs (14 atoms, 45 k-points): 2.7 min (bands at 1 k-point) and 3.2 min (bands at 4 k-points) on 32 vCPUs (AMD EPYC).", "Together these used 4.9 vCPU-hours."]}}